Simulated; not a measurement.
{"formula": "MnPd2F8", "space_group": "C2/c", "property": "relaxed structure and formation energy", "method": {"name": "r²SCAN+U (U = 1.7 eV on Mn)", "program": "dft", "known_error": "On oxides and halides with a U in our tests, it missed measured formation enthalpies by 0.03 eV per atom and volumes by 1% on average. Its competing phases and elements may have used any of our builds. Put on one zero, their energies agreed within 0.13 meV per atom in nine of ten, but about one magnetic run in fifty ended in another state."}, "notes": ["A learned potential took the relaxation's first steps, and DFT finished it. No distortion of lower symmetry was looked for, except any that an order of spins or orbitals brings, so the crystal may be unstable against one.", "The hull is built from a list of measured and predicted phases of these elements, in the same method. Most of those were relaxed by a learned potential and then loosely by DFT, which in a few left the potential's cell as it was.", "The energies of the metals with a U, and of O₂, F₂ and Cl₂, each have a shift that is fitted to measured formation enthalpies.", "In our tests on fluorides of Cr and Co, the method favoured the metal's higher valence by about 0.2 eV per metal atom, which bears on the energy above the hull.", "A label such as F1 counts that element's sites, in the structure's order.", "The formation energy is relative to Mn's fitted energy, fcc Pd (ferromagnetic in r²SCAN, unlike the real metal; the moments lower that metal by about 10 meV per Pd atom) and F₂'s fitted energy.", "Our list of phases has no other structure of this formula, so none was compared.", "Its gap is called direct or indirect in the zone of the magnetic cell, which is twice as large as the crystal's primitive cell and folds its bands.", "r²SCAN+U can choose the wrong magnetic order, or give one to a crystal that really has none."], "caution": "Some of these results are doubtful; see the notes after them.", "values": {"formation_energy_eV_per_atom": -1.831, "energy_above_hull_meV_per_atom": 113, "band_gap_eV": 0.62, "gap_is_direct": false, "least_direct_gap_eV": 0.76, "density_g_per_cm3": 4.57, "volume_Å3_per_atom": 13.86, "magnetic_order": "antiferromagnetic", "kind_of_order_is_decided_in_this_method": true, "net_moment_μB_per_formula_unit": 0.0, "dimensions_of_bonding": 3, "is_polar": false, "nearest_neighbours_Å": {"Mn–F": 1.81, "Pd–F": 1.94}, "neighbours": {"Mn": "6 F (2 at 1.81, 2 at 2.02 and 2 at 2.08 Å) [distorted MnF₆ trigonal prism]", "Pd": "5 F (2 at 1.94, 2 at 1.99 and 1 at 2.30 Å) and 1 Pd at 2.63 Å", "F1": "1 Pd at 1.94 Å and 1 Mn at 2.08 Å (Pd–F–Mn 130°)", "F2": "1 Mn at 1.81 Å and 1 Pd at 2.30 Å (Mn–F–Pd 135°)", "F3": "2 Pd at 1.99 Å (138° apart)", "F4": "1 Pd at 1.94 Å and 1 Mn at 2.02 Å (Pd–F–Mn 131°)"}, "shortest_distances_of_other_pairs_Å": {"Mn–Pd": 3.6}, "lowest_mixture_of_other_formulas": [{"formula": "MnPdF6", "space_group": "R-3", "share_of_atoms": 0.727, "formation_energy_eV_per_atom": -2.139, "structure_is_by_analogy": true}, {"formula": "PdF2", "space_group": "Pa-3", "share_of_atoms": 0.273, "formation_energy_eV_per_atom": -1.426, "structure_is_from": "the Materials Project"}], "energy_above_that_mixture_meV_per_atom": 113}, "structure": {"cell": {"a": 10.392, "b": 8.447, "c": 7.42, "beta": 110.6}, "sites": [["Mn", "4e", 0, 0.1664, 0.25], ["Pd", "8f", 0.134, 0.4924, 0.5857], ["F", "8f", 0.1215, 0.2728, 0.5069], ["F", "8f", 0.1297, 0.0135, 0.2912], ["F", "8f", 0.1377, 0.4158, 0.8404], ["F", "8f", 0.138, 0.2905, 0.1716]], "relaxed_in": "r²SCAN+U (U = 1.7 eV on Mn)", "before_relaxation": {"source": "a calculated one from the Alexandria database", "space_group": "C2/c", "cell": {"a": 10.38, "b": 8.795, "c": 7.579, "beta": 110.11}, "sites": [["Mn", "4e", 0, 0.1735, 0.25], ["Pd", "8f", 0.135, 0.4949, 0.577], ["F", "8f", 0.1207, 0.2808, 0.4992], ["F", "8f", 0.1366, 0.0197, 0.311], ["F", "8f", 0.1385, 0.4206, 0.8309], ["F", "8f", 0.1432, 0.293, 0.1613]]}}, "notes_on_the_results": {"notes": ["Through its 6 F, Mn shares corners with 6 Pd. Through its 5 F, Pd shares corners with 3 Mn and 2 Pd (Pd–F–Pd 138°).", "The PdF₂ in the mixture lies 2 meV per atom below its usual form, which is in space group P4_2/mnm (COD 2310524).", "In its magnetic order, a distortion shifts atoms by up to 0.02 Å, which is averaged out in the structure that is given.", "Occupations of the d shells' natural orbitals, out of 1 for each spin, with U = 1.7 eV on Mn: Mn, majority 0.99 × 3, 0.97, 0.41 and minority 0.19, 0.10, 0.09, 0.07, 0.06.", "The electrons with a U may settle in several states, and this is the lowest that a search found in this cell.", "The crystal has moments on Pd, which has no U, and in our tests on such compounds the gap in r²SCAN+U was typically a third of HSE06's."]}, "run_times": {"relaxation_and_ground_state": ["The learned potential PET-OMat, first guess at the structure, which DFT may not use (22 atoms): 11 s on 4 vCPUs (AMD EPYC).", "r²SCAN+U single point, 29 runs (spin-polarised): from 11 s (22 atoms, 72 k-points, light settings) to 75 s (44 atoms, 80 k-points) on 16 vCPUs, summing to 11 min.", "r²SCAN+U search for the lowest filling of the orbitals (22 atoms, 9 k-points, spin-polarised, light settings): 38 s on 4 vCPUs (AMD EPYC).", "r²SCAN+U search for the lowest filling of the orbitals (44 atoms, 6 k-points, spin-polarised, light settings): 16 s on 16 vCPUs (AMD EPYC).", "r²SCAN+U relaxation, 2 runs (spin-polarised): 54 s (44 atoms, 36 k-points, 5 steps) and 84 s (22 atoms, 147 k-points, 13 steps) on 16 vCPUs (AMD EPYC).", "r²SCAN+U single point, 2 runs (spin-polarised, light settings): 16 s (22 atoms, 72 k-points) and 47 s (44 atoms, 36 k-points) on 16 vCPUs.", "r²SCAN+U single point with band energies, 3 runs (44 atoms, 80 k-points, spin-polarised): from 2.3 min (bands at 30 k-points) to 4.0 min (bands at 135 k-points) on 16 vCPUs (AMD EPYC), summing to 8.6 min.", "Together these used 6.1 vCPU-hours."]}}